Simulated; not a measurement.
{"formula": "BiSnSbO6", "space_group": "P312", "property": "Mössbauer parameters", "of": {"nucleus": "121Sb"}, "method": {"name": "r²SCAN", "program": "dft", "known_error": "In our tests its isomer shifts missed 16 measured ones by 0.5 mm/s on average, and its quadrupole couplings missed 83 measured ones of various elements, three of them Sb's, by 10% in the median."}, "notes": ["The parameters are for atoms at rest. Velocities are for the γ ray of 37.13 keV. The coupling is eQVzz, for the ground level's tabulated quadrupole moment Q of −543 mb (Stone, IAEA, INDC(NDS)-0833, 2021).", "The isomer shift is against InSb, from the density at the nucleus by a straight line that is fitted to the measured shifts of 16 sites. In our tests that line put InSb itself at +0.47 mm/s, and not at zero. How well it ranks similar crystals hasn't been tested.", "Spin–orbit coupling is left out, which can move the gradients at and beside Bi, Sn and Sb. In our tests it moved some heavy elements' by next to nothing, and Bi's in Bi₂Se₃ by over half.", "The remaining notes are on the crystal's structure and ground state.", "With spin–orbit coupling a gap in r²SCAN is usually too narrow, so it needn't be nearer the real one than the gap without."], "structure": {"cell": {"a": 5.357, "c": 4.965}, "sites": [["Bi", "1a", 0, 0, 0], ["Sn", "1d", "1/3", "2/3", 0.5], ["Sb", "1f", "2/3", "1/3", 0.5], ["O", "6l", 0.3697, 0.01, 0.2791]], "relaxed_in": "r²SCAN", "starting_structure": "a calculated one, made by putting other elements into a structure from the Materials Project or the Crystallography Open Database and relaxing it with the learned potential PET-OMat"}, "values": {"sites": {"Sb": {"isomer_shift_mm_per_s": 7.86, "quadrupole_coupling_mm_per_s": -1.87, "Vzz_1e21_V_per_m2": 4.27, "asymmetry": 0, "Vzz_axis": "along c"}}}, "ground_state": {"method": "r²SCAN", "program": "dft", "energy_above_hull_meV_per_atom": 30, "magnetic_order": "none"}, "notes_on_the_results": {"notes": ["By Löwdin's projections, Sb's valence shell holds 1.00 s and 1.77 p electrons, of which the p orbital along the axis of Vzz holds 0.59 electrons, and the two across it 0.59 each on average. These counts move charge from anions to cations, so they compare only between sites with like neighbours, and to about 0.03 electron. In our tests an imbalance of under 0.2 electron followed the gradient poorly. In a few test crystals an s electron was worth about −19 mm/s of shift, and a p electron +1.", "The remaining notes are on the crystal's structure and ground state.", "Without spin–orbit coupling, a wide gap in r²SCAN of an oxide of Bi is typically within about 10% of the measured edge of absorption."]}, "run_times": {"this_property": ["r²SCAN single point with electric field gradients (9 atoms, 392 k-points): 12 s on 4 vCPUs (AMD EPYC).", "r²SCAN single point (9 atoms, 392 k-points): 15 s on 4 vCPUs (AMD EPYC).", "Together these used 1.8 vCPU-minutes."]}}